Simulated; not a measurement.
{"formula": "La5Al2Sn", "space_group": "I4/mcm", "property": "magnetic ground state among collinear orders", "method": {"name": "r²SCAN", "program": "dft", "known_error": "On metals with no moment on V to Ni or in an f shell in our tests, it told rightly whether a magnet has a net moment or is an antiferromagnet in 4 of 7, gave moments to 7 of 18 that have no magnetic order, and made weak magnets' moments several times too large. Its competing phases and elements may have used any of our builds. Put on one zero, their energies agreed within 0.13 meV per atom in nine of ten, but about one magnetic run in fifty ended in another state."}, "notes": ["The moments are spins alone, and a site's is that within a sphere whose radius is about 0.4 of its atom's shortest bond.", "A label such as La1 counts that element's sites, in the structure's order.", "The values with spin–orbit coupling rest on a further run, with no atom moved and the spins started along c. All the others leave it out.", "r²SCAN can give a metal moments that are too large, or that the real one lacks, and can choose the wrong order."], "caution": "Some of these results are doubtful; see the notes after them.", "values": {"magnetic_order": "ferromagnetic", "kind_of_order_is_decided_in_this_method": true, "net_moment_μB_per_formula_unit": 0.15, "magnetisation_T": 0.007, "site_moments_μB": {"La1": -0.22, "La2": 0.05}, "spin_polarisation_at_fermi_level_percent": -22, "with_spin_orbit": {"sizes_of_spin_moments_μB": {"La": {"from": 0.05, "to": 0.21}}, "net_spin_moment_μB_per_formula_unit": 0.16}, "without_it_on_the_same_k_points": {"sizes_of_spin_moments_μB": {"La": {"from": 0.05, "to": 0.21}}, "net_spin_moment_μB_per_formula_unit": 0.16}, "list_of_orders": [{"order": "parallel spins", "energy_meV_per_magnetic_atom": 0}, {"order": "no moments", "energy_meV_per_magnetic_atom": 65}]}, "structure": {"cell": {"a": 8.549, "c": 13.993}, "sites": [["La", "4c", 0, 0, 0], ["La", "16l", 0.1729, 0.6729, 0.1487], ["Al", "8h", 0.3842, 0.8842, 0], ["Sn", "4a", 0, 0, 0.25]], "relaxed_in": "r²SCAN", "starting_structure": "a calculated one from the Alexandria database"}, "ground_state": {"method": "r²SCAN", "program": "dft", "energy_above_hull_meV_per_atom": 5}, "notes_on_the_results": {"notes": ["By their coarse meshes of k-points, the list's energies can be several meV off.", "The polarisation is averaged over about 0.1 eV, and is negative since it favours the minority spin.", "This is the lowest state found from eight collinear starts. The list's distances and energies, per magnetic atom, are from rougher runs with fewer k-points, on the structure relaxed from parallel spins. With the two compared states relaxed and with the full k-points, the best other state lies 51 meV per magnetic atom higher. The atoms that count as magnetic here are 1/5 of the La."]}}